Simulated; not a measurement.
{"formula": "Hg", "space_group": "R-3m", "property": "orbital make-up of the electronic states", "method": {"name": "r²SCAN, with Löwdin's projections of the states", "program": "our DFT code", "known_error": "In our tests on 61 crystals, our DFT code and VASP agreed within 0.05 eV on a centre and 1 point on a share nine times in ten, but another choice of orbitals often changes a share by 10 to 60% of itself, and typically moves a centre by 0.1 eV, or by 0.3 for an early metal's d and 0.7 for a metal's p."}, "notes": ["Our DFT code projects the states on free atoms' orbitals, made orthogonal by Löwdin's method, and our own script averages over energy, so counts and shares are approximate.", "A shell's centre is the mean energy of the middle 80% of its filled states, over all its element's atoms, and its marks are the means around their 10% and 90% points. Its count includes its share of the bonds, so a formally empty shell has one too.", "Energies are from the Fermi level, and states are counted down to −17 eV. A shell may have gaps between its marks, so its centre is a mean and needn't be a level. Weight in a distant band can pull a mark far out, and the centre too.", "Densities of states are of both spins, and are converged to about 5%, except beside narrow peaks and in dips. Those at the Fermi level are averaged over about 0.1 eV, so beside a steep edge they take in its tail.", "These states are calculated without spin–orbit coupling, which would split Hg 5d.", "The remaining notes are on the crystal's structure and ground state.", "A real form can lie above another if it is made at high pressure or temperature. DFT can also misrank two forms, as r²SCAN puts rutile above anatase, and hcp Co above bcc."], "caution": "Some of these results are doubtful; see the notes after them.", "structure": {"cell": {"a": 3.953, "c": 5.983}, "sites": [["Hg", "3a", 0, 0, 0]], "relaxed_in": "r²SCAN", "starting_structure": "a measured one from the Crystallography Open Database"}, "values": {"filled_shells": {"Hg 5d": {"electrons_per_atom": 10.0, "centre_eV": -7.15, "lower_mark_eV": -8.0, "upper_mark_eV": -6.3}}, "states_at_the_fermi_level_per_eV_per_atom": 0.3, "mean_states_per_eV_per_atom_in_ranges_from_the_fermi_level": {"−1.5 to 0 eV": 0.28, "−0.3 to 0 eV": 0.29, "0 to 0.3 eV": 0.29, "0 to 1.5 eV": 0.34}, "shares_at_the_fermi_level_percent": {"Hg 5d": 2, "the rest": 98}, "states_at_the_fermi_level_per_eV_per_atom_of_its_element": {"Hg 5d": 0.007}}, "ground_state": {"method": "r²SCAN", "program": "our DFT code", "energy_above_hull_meV_per_atom": 6, "magnetic_order": "none"}, "notes_on_the_results": {"notes": ["Within 1.5 eV of the Fermi level the density of states, per eV and atom and averaged over about 0.1 eV, is highest (0.43) at +1.30 eV. Within 1.5 eV of the Fermi level it is lowest (0.26) at the lower end of that range.", "The rest of the states lies in shells that aren't named, such as most elements' outer s, or in no orbital, as between the atoms. At the Fermi level it is so large that the named shells are a poor description. Most metals' empty p shells aren't projected on, so their neighbours' counts and shares take in part of that weight.", "The remaining notes are on the crystal's structure and ground state.", "The crystal's relaxation moved far from the starting structure.", "Its volume ends 16% larger and its cell's a ends 14% longer than in the measured structure from which it began, which is beyond the usual error.", "The crystal lies 6 meV per atom above another structure of this formula, one from the Materials Project in space group I4/mmm."]}, "run_times": {"this_property": ["Our DFT code, r²SCAN single point with density of states (1 atom, 12×12×12 k-mesh, 22×22×22 k-mesh for the density of states): 7 s on 4 vCPUs (AMD EPYC)."]}}